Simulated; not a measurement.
{"material": "amorphous N₃₈Si₃₇C₂₅ at 2.584 g/cm³", "family": "covalent amorphous films", "design": {"base": "Si", "second": "C", "second_percent": 25, "third": "N", "third_percent": 38, "fourth": null, "fourth_percent": 0, "packing": 86}, "nominal_atomic_percent": {"C": 25.0, "N": 38.0, "Si": 37.0}, "method": "One cell of this glass, which learned potentials quenched from the melt and DFT then relaxed. One cell's values scatter about the glass's. Springs hindered gas molecules from forming while it was hot, and where there is Si they also hinder any O from bonding to C or H. The density is an input. So fast a quench leaves far more dangling bonds than a real film has, and the composition may really crystallise or unmix. VASP then calculated the cells in r²SCAN+rVV10 at one k-point, without spin. A cell counts as relaxed if no force is over 0.15 eV/Å. A learned potential proposes how the ions follow a strain or a field, and directions in which it slides are pinned. That can leave one cell's modulus a fifth too high. The moduli are Voigt's averages, an upper bound. Neighbours are counted within 0.4 Å of the sum of their covalent radii but not across four-membered rings, and their means are over the atoms other than hydrogen. The mean bond length averages each kind of bond's median, and leaves out bonds to hydrogen. The formation energy is from the elements' crystals and molecules, whose runs had their own cutoff and k-meshes, with no correction. The electrons' responses are plain r²SCAN's. The spectrum is of independent electrons on a finer mesh, with the empty bands raised by HSE06's shift. The index is at 633 nm, from ε∞ in a finite field, with that spectrum's dispersion. A defect's absorption can pull a cell's index below √ε∞.", "check_against_measurements": {"summary": "Against measurements on deposited films, at their measured densities, this method's mean error, and its root-mean-square error in a change, were: Young's modulus 15% high and 31% (9 cases, and 4 with no value); index 31% high and 76% (10 cases, and 7 with no value); dielectric constant κ 4% low and 23% (13 cases, and 1 with no value). Over amorphous materials of all sorts, they were 1% high and 2% for 50 bond lengths, and 1% high and 13% for 53 coordination numbers. The index did no better than predicting no change. No formation energy or thermal conductivity was compared.", "properties": {"Young's modulus": {"bar": "missed, with an error in a change of 31%, against a bar of 22% and 143% for predicting no change", "least_change_taken_as_resolved": "37%"}, "dielectric constant κ": {"bar": "missed, with an error in a change of 23%, against a bar of 15% and 40% for predicting no change", "least_change_taken_as_resolved": "27%"}, "mean bond length": {"bar": "missed, with an error in a change of 2.7% among films, against a bar of 2% and 22% for predicting no change", "least_change_taken_as_resolved": "4%"}, "mean coordination number": {"bar": "missed, with an error in a change of 13% (15% among films), against a bar of 10% and 69% for predicting no change", "least_change_taken_as_resolved": "17%"}}, "failed": {"refractive index": "an error in a change of 76%, against a bar of 3.5% and 18% for predicting no change"}}, "atoms_in_the_cell": {"C": 25, "N": 38, "Si": 37}, "density_g_per_cm3": 2.584, "youngs_modulus_gpa": 218.515, "mean_coordination": 3.4, "mean_bond_length_angstrom": 1.758, "formation_energy_ev_per_atom": -0.425, "pressure_gpa": -8.273, "bulk_modulus_gpa": 128.221, "shear_modulus_gpa": 89.852, "hse06_gap_between_levels_at_gamma_ev": 0.242, "failures": ["It gave no response to a field. Its gap in r²SCAN is under 0.25 eV, which is too narrow for a finite field."], "structure_from_the_learned_potential": {"cubic_cell_side_angstrom": 10.635, "positions_angstrom": {"C": [[0.041, 5.129, 5.523], [5.386, 3.075, 10.105], [9.996, 8.485, 2.052], [9.481, 1.594, 5.695], [1.029, 1.925, 8.723], [10.613, 3.773, 5.201], [9.328, 0.411, 4.951], [9.344, 2.978, 5.131], [10.453, 2.515, 7.972], [6.35, 7.099, 9.536], [9.85, 1.458, 7.082], [2.648, 8.202, 4.674], [2.394, 1.605, 8.141], [2.812, 7.597, 0.148], [5.983, 7.679, 0.061], [8.721, 8.725, 2.277], [6.252, 0.797, 4.357], [3.024, 1.585, 6.923], [2.445, 4.483, 10.033], [7.548, 9.239, 2.575], [8.207, 3.437, 4.506], [2.168, 7.825, 3.366], [9.748, 0.112, 7.661], [5.292, 0.23, 5.497], [4.943, 2.126, 9.228]], "N": [[3.836, 7.52, 8.203], [7.386, 0.079, 9.969], [9.969, 3.678, 8.191], [3.688, 0.788, 3.104], [7.237, 4.875, 2.165], [0.27, 3.154, 0.843], [5.932, 0.496, 1.394], [2.733, 4.293, 4.922], [10.252, 10.486, 10.346], [4.165, 10.113, 9.452], [0.63, 6.047, 0.871], [5.566, 2.959, 2.992], [2.502, 1.541, 5.556], [9.092, 8.473, 9.032], [8.508, 2.251, 1.407], [2.956, 9.356, 5.117], [4.479, 8.583, 1.967], [8.935, 4.842, 10.484], [1.376, 6.718, 3.468], [6.573, 9.149, 7.874], [8.487, 6.153, 7.71], [9.762, 5.329, 2.624], [5.377, 5.339, 4.249], [7.746, 9.271, 5.492], [1.402, 9.124, 8.65], [5.486, 7.749, 5.736], [5.728, 1.341, 8.254], [8.021, 6.31, 4.785], [4.59, 5.504, 6.938], [0.374, 6.373, 8.867], [10.082, 7.991, 6.5], [4.59, 5.384, 1.378], [2.668, 7.08, 5.543], [6.661, 2.958, 10.606], [1.771, 10.126, 1.671], [5.336, 3.008, 5.81], [1.228, 2.066, 3.066], [2.637, 1.699, 0.421]], "Si": [[4.028, 7.105, 6.571], [5.936, 10.366, 8.92], [1.714, 5.738, 4.95], [6.349, 6.538, 4.952], [0.061, 10.164, 1.356], [2.72, 8.689, 1.774], [6.483, 2.644, 4.514], [9.35, 9.595, 6.162], [5.578, 4.639, 2.606], [4.475, 7.098, 0.948], [8.345, 5.012, 3.515], [7.714, 7.657, 8.462], [9.586, 5.204, 8.828], [2.343, 1.107, 2.075], [6.03, 9.277, 1.43], [7.832, 3.882, 0.814], [4.906, 1.588, 6.745], [0.58, 0.048, 8.905], [1.647, 2.817, 4.635], [1.651, 6.132, 10.17], [9.304, 6.406, 6.119], [4.181, 4.559, 10.437], [10.244, 4.724, 1.022], [3.487, 1.13, 9.629], [7.761, 10.373, 4.127], [10.252, 1.872, 1.868], [6.196, 9.291, 6.194], [5.297, 1.26, 2.8], [7.215, 1.351, 0.558], [0.024, 7.959, 8.255], [4.83, 6.08, 8.68], [8.894, 10.157, 9.337], [3.08, 8.681, 9.239], [4.413, 4.442, 5.551], [0.086, 6.749, 2.303], [3.479, 0.267, 4.764], [1.566, 2.934, 10.356]]}}, "structure_relaxed_by_dft": {"cubic_cell_side_angstrom": 10.635, "positions_angstrom": {"C": [[0.03, 5.113, 5.541], [5.383, 3.077, 10.113], [10.007, 8.497, 2.054], [9.463, 1.608, 5.72], [1.013, 1.913, 8.72], [10.603, 3.766, 5.181], [9.357, 0.42, 4.947], [9.334, 2.98, 5.123], [10.435, 2.522, 7.965], [6.39, 7.103, 9.541], [9.801, 1.494, 7.097], [2.632, 8.194, 4.705], [2.365, 1.62, 8.115], [2.793, 7.602, 0.149], [5.988, 7.673, 0.069], [8.738, 8.756, 2.292], [6.259, 0.786, 4.356], [3.005, 1.583, 6.907], [2.444, 4.49, 9.986], [7.567, 9.264, 2.586], [8.199, 3.451, 4.515], [2.178, 7.802, 3.379], [9.733, 0.119, 7.669], [5.286, 0.211, 5.497], [4.95, 2.117, 9.237]], "N": [[3.866, 7.515, 8.228], [7.393, 0.075, 9.973], [10.03, 3.718, 8.202], [3.683, 0.781, 3.099], [7.222, 4.879, 2.174], [0.275, 3.163, 0.833], [5.942, 0.479, 1.388], [2.733, 4.279, 4.934], [10.257, 10.49, 10.33], [4.161, 10.119, 9.441], [0.641, 6.051, 0.876], [5.562, 2.943, 2.991], [2.488, 1.534, 5.538], [9.103, 8.491, 9.013], [8.514, 2.253, 1.423], [2.913, 9.359, 5.143], [4.486, 8.577, 1.958], [8.933, 4.851, 10.481], [1.393, 6.692, 3.475], [6.571, 9.131, 7.879], [8.482, 6.177, 7.697], [9.752, 5.331, 2.619], [5.373, 5.318, 4.262], [7.755, 9.253, 5.505], [1.423, 9.13, 8.638], [5.459, 7.763, 5.724], [5.758, 1.338, 8.253], [8.005, 6.307, 4.792], [4.633, 5.51, 6.942], [0.362, 6.389, 8.872], [10.093, 8.004, 6.492], [4.567, 5.372, 1.395], [2.651, 7.074, 5.585], [6.671, 2.954, 10.611], [1.774, 10.121, 1.667], [5.331, 2.998, 5.813], [1.191, 2.033, 3.052], [2.63, 1.702, 0.41]], "Si": [[4.036, 7.108, 6.592], [5.942, 10.361, 8.921], [1.716, 5.716, 4.98], [6.328, 6.523, 4.984], [0.069, 10.17, 1.332], [2.724, 8.683, 1.767], [6.476, 2.633, 4.519], [9.363, 9.605, 6.171], [5.563, 4.629, 2.611], [4.464, 7.086, 0.922], [8.335, 5.026, 3.516], [7.724, 7.671, 8.465], [9.586, 5.219, 8.823], [2.346, 1.098, 2.059], [6.046, 9.269, 1.428], [7.822, 3.9, 0.811], [4.904, 1.576, 6.749], [0.584, 0.041, 8.88], [1.638, 2.807, 4.62], [1.652, 6.129, 10.154], [9.296, 6.418, 6.119], [4.167, 4.55, 10.441], [10.247, 4.733, 1.009], [3.475, 1.142, 9.597], [7.789, 10.374, 4.157], [10.263, 1.885, 1.844], [6.201, 9.287, 6.197], [5.299, 1.243, 2.798], [7.217, 1.352, 0.558], [0.028, 7.97, 8.25], [4.87, 6.082, 8.718], [8.896, 10.175, 9.313], [3.086, 8.683, 9.25], [4.419, 4.437, 5.563], [0.087, 6.744, 2.308], [3.478, 0.264, 4.761], [1.564, 2.953, 10.333]]}}, "run_times": ["melt and quenches on learned NEPs in LAMMPS, and an anneal on PET-MAD-S 1.6, 6 runs (100 atoms): 4,591 to 4,744 s each on 4 vCPUs (AMD EPYC).", "r²SCAN+rVV10 relaxation in VASP, 6 runs (100 atoms): 446 to 3,617 s each on 16 vCPUs (AMD EPYC, Intel Xeon).", "r²SCAN response to a field in VASP, 2 runs (100 atoms): 633 to 2,403 s each on 16 vCPUs (AMD EPYC, Intel Xeon).", "r²SCAN+rVV10 force constants in VASP, 2 runs (100 atoms): 513 to 716 s each on 16 vCPUs (AMD EPYC).", "r²SCAN+rVV10 elastic constants in VASP, 6 runs (100 atoms): 478 to 9,777 s each on 16 vCPUs (AMD EPYC, Intel Xeon).", "HSE06 levels in VASP, 4 runs (100 atoms): 113 to 1,985 s each on 16 vCPUs (AMD EPYC).", "r²SCAN optical spectrum in VASP, 4 runs (100 atoms): 574 to 765 s each on 16 vCPUs (AMD EPYC, Intel Xeon).", "r²SCAN response to a field in VASP, with no result, 2 runs: 69 to 415 s each on 16 vCPUs (AMD EPYC, Intel Xeon).", "r²SCAN response to a field in VASP (again, by damped steps, as the Born charges had missed their sum rule) (100 atoms): 5,034 s on 16 vCPUs (AMD EPYC)."]}